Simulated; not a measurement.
{"formula": "Sc3Pd4P4", "space_group": "Immm", "property": "optical response and colour of a metal", "method": {"name": "r²SCAN", "program": "dft", "known_error": "In our tests on 21 metals, its reflectance near 633 nm missed the measured one by 4 percentage points in the median, but by 19 to 28 in copper, TiN and AuAl₂, and in an earlier test by 38 in VN."}, "notes": ["The spectrum is that of independent particles, without local fields or spin–orbit coupling. The free electrons' damping isn't calculated, but taken as 0.1 eV. The transitions between bands are smeared by 0.1 eV, and their lifetimes, which would smooth peaks and dips, are left out.", "A reflectance is a flat surface's at normal incidence, and the colour is that of its mirror reflection in daylight. They and ε are means over polarisations. The film is free-standing and has that mean ε, and the sunlight is AM1.5G. The sphere is far smaller than the wavelength, and a value for a range is a mean over photon energy.", "The lowest plasmon is taken as the first energy at which ε₁ rises through zero with an ε₂ under 2, or under 5 if that zero is sharp. The strongest peak of energy loss can lie far higher. Over 8 eV ε₁ often grazes zero, so the plasmon can be many eV wide, and another zero could have counted. Its energy hasn't been tested against measurement."], "structure": {"cell": {"a": 3.901, "b": 6.839, "c": 12.954}, "sites": [["Sc", "2a", 0, 0, 0], ["Sc", "4j", 0.5, 0, 0.3753], ["Pd", "8l", 0, 0.2981, 0.331], ["P", "4h", 0, 0.1796, 0.5], ["P", "4i", 0, 0, 0.2166]], "relaxed_in": "r²SCAN", "starting_structure": "a calculated one from the Alexandria database"}, "values": {"unscreened_plasma_energy_of_free_electrons_eV": 2.74, "least_unscreened_plasma_energy_over_polarisations_eV": 1.46, "polarisation_of_plasmon_and_onset": "along a", "lowest_plasmon_eV": 17.56, "interband_onset_eV": null, "reflectance_percent": {"450 nm": 45, "550 nm": 46, "633 nm": 47, "650 nm": 46}, "permittivity_at_633_nm": {"ε1": 9.0, "ε2": 18}, "interband_ε2": {"0.5 eV": 20, "0.75 eV": 22, "1 eV": 24, "1.25 eV": 18, "1.5 eV": 19, "2 eV": 18, "3 eV": 16, "5 eV": 7.6}, "colour_CIELAB": {"L*": 74, "a*": 1, "b*": 1, "C*": 2}, "sunlight_absorbed_by_an_opaque_piece_percent": 52, "daylight_through_a_10_nm_film_percent": 26, "width_of_hyperbolic_range_eV": 0.18, "absorption_of_a_small_sphere_in_water_um2_per_um3": {"400 to 700 nm": 13, "700 to 1350 nm": 5.5}, "mean_interband_ε2_from_800_to_2500_nm": 21}, "ground_state": {"method": "r²SCAN", "program": "dft", "energy_above_hull_meV_per_atom": 93, "magnetic_order": "none"}, "notes_on_the_results": {"notes": ["The free electrons' plasma energy is 2.74 eV (3.6 along a, 2.7 along b and 1.5 along c). The plasmon is given for light polarised along a, where the crystal conducts best. That polarisation's ε₁ first rises through zero at 0.89 eV, but with an ε₂ of 21 that is too damped to count as a plasmon. The lowest zero that is sharp, or has little loss, is the plasmon at 17.56 eV.", "For light polarised along a, the ε₂ of the transitions between bands is already over 1 at 0.3 eV, the lowest energy that is looked at, so no onset is given. A clear window, in which it stays under 1 just above the plasmon, is looked for only where the plasmon lies under 5 eV.", "At 633 nm, depending on the polarisation, it reflects 45% along a, 46% along b and 49% along c, a contrast of 4 points.", "The absorption of a small sphere of it in water has no strong, clear peak between 0.5 and 5 eV, but rises to 47 μm² per μm³ by 5 eV. The sphere's plasmon needs ε₁ near −3.5 and a small ε₂.", "From 0.41 eV to 0.59 eV the crystal is hyperbolic: ε₁ is negative for one polarisation and positive for another, and in both larger in size than ε₂. The loss matters least at 0.52 eV, where ε is −38 + 30i along a, 3.0 + 23i along b and 26 + 21i along c. Its lower end is set by the positive ε₁, and just beyond it ε is 20 + 21i along c. Its upper end is set by the negative ε₁, and just beyond it ε is −23 + 23i along a."]}, "run_times": {"this_property": ["r²SCAN single point with independent-particle optics (11 atoms, 432 k-points, 151 bands, k·p interpolation between the k-points): 4.1 min on 4 vCPUs (Intel Xeon)."]}}